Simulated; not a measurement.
{"formula": "TiNBr", "space_group": "Pmmn", "property": "Seebeck coefficient against doping and temperature", "of": {"carriers": "holes"}, "method": {"name": "Boltzmann equation at a constant relaxation time, on r²SCAN's bands with spin–orbit coupling and without rVV10", "program": "The DFT code and BoltzTraP2 26.3.1", "known_error": "In our tests on 18 doped crystals with gaps under 1 eV in r²SCAN, it missed 76 measured coefficients by 24 μV/K in the median, and nine in ten by under 100. Our checks add no k-points between the lines that a note describes, so a value can occasionally be off by several times what they show, above all where many bands cross near an edge, as in a supercell."}, "notes": ["Each mass is that of one parabolic band with as many holes and the same conductivity or Seebeck coefficient. Those are of the holes alone, and count the undoped crystal's own among them.", "While one sign of carrier conducts, the coefficient depends on how the relaxation time changes with energy, and not on its length. The second set of values has scattering in proportion to the density of states, which in doped crystals missed measurements by more, nearly always falling short, and sometimes had the wrong sign.", "The highest power factor is sought among the dopings of 10¹⁷ to 10²¹ per cm³ that give the coefficient the carriers' own sign, and leave the Fermi level within 0.5 eV of the gap.", "Doping only moves the Fermi level in the static crystal's bands, which is crude at 10²¹ per cm³. Phonon drag and polarons are left out, and whether the crystal can be so doped or so heated isn't calculated."], "caution": "Some of these results are doubtful; see the notes after them.", "values": {"net_doping_per_cm3": [1e+18, 1e+19, 1e+20, 1e+21], "seebeck_coefficient_microvolt_per_K": {"300 K": [473, 275, 88, 25], "600 K": [539, 341, 150, 49], "900 K": [461, 387, 198, 75]}, "seebeck_coefficient_with_scattering_by_density_of_states_microvolt_per_K": {"300 K": [465, 267, 77, 3], "600 K": [518, 319, 121, 4], "900 K": [430, 349, 153, 10]}, "seebeck_coefficient_by_axis_microvolt_per_K": {"a": {"300 K": [471, 272, 85, 28], "600 K": [535, 338, 147, 56], "900 K": [459, 386, 198, 84]}, "b": {"300 K": [477, 279, 93, 19], "600 K": [543, 345, 153, 38], "900 K": [462, 387, 195, 60]}, "c": {"300 K": [483, 305, 378, 14], "600 K": [840, 640, 412, 43], "900 K": [778, 589, 367, null]}}, "conductivity_over_relaxation_time_1e18_per_ohm_m_s": {"300 K": [0.07, 0.7, 6.5, 41], "600 K": [0.064, 0.64, 6.0, 41], "900 K": [0.072, 0.58, 5.5, 39]}, "conductivity_over_relaxation_time_by_axis_1e18_per_ohm_m_s": {"a": {"300 K": [0.13, 1.3, 12, 77], "600 K": [0.12, 1.2, 11, 76], "900 K": [0.13, 1.1, 9.9, 73]}, "b": {"300 K": [0.079, 0.79, 7.6, 45], "600 K": [0.075, 0.75, 7.2, 44], "900 K": [0.085, 0.69, 6.6, 42]}, "c": {"300 K": [3.4e-05, 0.00032, 0.0033, 2.3], "600 K": [0.00019, 0.002, 0.034, 2.0], "900 K": [0.00064, 0.0059, 0.078, 1.8]}}, "undoped_seebeck_coefficient_microvolt_per_K": {"600 K": 38, "900 K": 37}, "undoped_seebeck_coefficient_with_scattering_by_density_of_states_microvolt_per_K": {"600 K": 62, "900 K": 29}, "undoped_seebeck_coefficient_by_axis_microvolt_per_K": {"a": {"600 K": 30, "900 K": 33}, "b": {"600 K": 49, "900 K": 39}, "c": {"600 K": 1160, "900 K": 857}}, "undoped_conductivity_over_relaxation_time_1e18_per_ohm_m_s": {"600 K": 0.0015, "900 K": 0.04}, "undoped_conductivity_over_relaxation_time_by_axis_1e18_per_ohm_m_s": {"a": {"600 K": 0.0028, "900 K": 0.073}, "b": {"600 K": 0.0018, "900 K": 0.048}, "c": {"600 K": 2.4e-06, "900 K": 0.00021}}, "undoped_carriers_of_each_sign_per_cm3": {"600 K": 1.2e+16, "900 K": 3.6e+17}, "fermi_level_below_the_valence_band_top_eV": {"300 K": [-0.09, -0.03, 0.07, 0.41], "600 K": [-0.22, -0.1, 0.05, 0.4], "900 K": [-0.36, -0.19, 0.02, 0.38]}, "conductivity_mass_in_electron_masses": {"300 K": [0.4, 0.4, 0.44, 0.68], "600 K": [0.44, 0.44, 0.47, 0.7], "900 K": [0.48, 0.48, 0.51, 0.72]}, "seebeck_mass_in_electron_masses": {"300 K": [0.85, 0.83, 0.67, 0.83], "600 K": [0.71, 0.7, 0.66, 0.83], "900 K": [0.69, 0.69, 0.68, 0.87]}, "highest_power_factor_over_relaxation_time_1e10_W_per_m_K2_s": {"300 K": 6.8, "600 K": 14, "900 K": 23}, "doping_at_that_power_factor_per_cm3": {"300 K": 3e+19, "600 K": 8e+19, "900 K": 2e+20}, "seebeck_coefficient_at_that_power_factor_microvolt_per_K": {"300 K": 171, "600 K": 165, "900 K": 141}, "gap_of_these_bands_eV": 0.9}, "structure": {"origin_choice": 2, "cell": {"a": 3.354, "b": 3.913, "c": 8.333}, "sites": [["Ti", "2a", 0.25, 0.25, 0.0903], ["N", "2b", 0.25, 0.75, 0.041], ["Br", "2b", 0.25, 0.75, 0.6718]], "relaxed_in": "r²SCAN+rVV10", "starting_structure": "a measured one from the Crystallography Open Database"}, "ground_state": {"method": "r²SCAN+rVV10", "program": "dft", "energy_above_hull_meV_per_atom": 0, "magnetic_order": "none"}, "notes_on_the_results": {"notes": ["The undoped crystal's own electrons and holes change the coefficient by 10 μV/K or more up to 10¹⁸ per cm³ at 900 K, and the second set's often at heavier doping and lower temperature too. Those values hang on the gap, and on giving electrons and holes the same relaxation time. r²SCAN usually makes a gap too narrow. HSE06 gives these bands a gap of 1.61 eV.", "The bands have a gap of 0.90 eV, against a gap of 0.90 eV without spin–orbit coupling.", "Within 0.3 eV of their top, the valence bands have maxima at Γ (one valley) and at Γ (one valley, 0.20 eV lower).", "The sums count the calculated bands' states within 1.2 eV of the band edges, with BoltzTraP2's limit on the Fermi function's argument (fd._FD_XMAX) set to 60. For the second set, our script finds the mean squared velocity at each energy in bins of 0.005 meV, on up to eight randomly shifted k-meshes.", "BoltzTraP2 interpolated the bands from 317 k-points that symmetry leaves distinct, and misses further points near the edges by about 1 meV. The crystal's lattice planes lie up to 8.3 Å apart, so each k-point near a band edge was put on a line of 12 across the zone, at right angles to those planes. As a check, the sums were repeated with lines of half as many, and with a Fourier series that is smoother from one line to the next, each time with other random shifts. That changes the given tables of Seebeck coefficients and conductivities by 3% or less, with a coefficient's size taken as at least 86 μV/K and at most 500. Any that it changes by over 5%, or doesn't give, is null, as is an axis's coefficient wherever its conductivity is. So is any mass or power factor that rests on one, or itself changes by over 10%, or whose best doping isn't settled.", "The undoped values hang on the gap, and the coefficient above all on the assumption that electrons and holes have the same relaxation time. At 600 K they hold only for a perfect crystal, since a real one's defects can outnumber so few carriers. At 300 K so few carriers cross the gap that they aren't given.", "The values without an axis are for grains of all orientations side by side. It can conduct under 5% as well along c as it does at best, so the coefficient there is of little use, and a few carriers of the other sign can set it.", "The remaining notes are on the crystal's structure and ground state.", "At its size, the gap in r²SCAN+rVV10 is typically 20 to 40% too narrow, by our tests, and can be under half the real one."]}, "run_times": {"this_property": ["r²SCAN single point, 2 runs (6 atoms): 5 s (336 k-points) and 7 s (80 k-points) on 4 vCPUs.", "r²SCAN single point with band energies, 2 runs (6 atoms, 210 k-points): 4 s (bands at 12 k-points) and 13 s (bands at 219 k-points) on 4 vCPUs.", "r²SCAN+SOC single point with band energies, 3 runs (6 atoms, 168 k-points): from 6 s (bands at 72 k-points) to 15 s (bands at 66 k-points) on 16 vCPUs (Intel Xeon), summing to 28 s.", "r²SCAN+SOC single point with band energies (6 atoms, 168 k-points, bands at 14 k-points): 14 s on 4 vCPUs (Intel Xeon).", "r²SCAN+SOC single point with band energies (6 atoms, 168 k-points, bands at 127 k-points): 39 s on 4 vCPUs (Intel Xeon).", "BoltzTraP2, band interpolation and Boltzmann transport, 3 runs (6 atoms, 6 bands): from 19 s to 40 s (both of those: 317 irreducible k-points) on 4 vCPUs (AMD EPYC), summing to 85 s.", "BoltzTraP2, band interpolation and search for valleys (6 atoms, 6 bands, 196 irreducible k-points): 12 s on 4 vCPUs (AMD EPYC).", "Together these used 19 vCPU-minutes."]}}